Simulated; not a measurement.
{"formula": "K5BiO5", "space_group": "C2/c", "property": "spin–orbit splittings at the band edges", "method": {"name": "r²SCAN with spin–orbit coupling", "program": "dft", "known_error": "In our tests on 11 semiconductors with no atom heavier than tellurium, r²SCAN's split-off energies were typically 5% under the measured ones (in Carrier and Wei, arXiv:cond-mat/0403409), while its gaps are usually too narrow, and its spin splittings have had only one test against measurement (Sakano et al., arXiv:1205.3005)."}, "notes": ["The bands, and so the gap, were made self-consistent with spin–orbit coupling, with no atom moved.", "The crystal has an inversion, which with time reversal keeps every level twofold, so no band's spins are split.", "Coordinates of k are in the reciprocal axes of the conventional cell.", "The remaining notes are on the crystal's structure and ground state.", "The gap in r²SCAN is typically 20 to 30% too narrow, by our tests."], "values": {"r²SCAN_gap_without_the_coupling_eV": 2.0, "r²SCAN_gap_with_the_coupling_eV": 2.02, "valence_top_at": "zone-boundary point k = (0, 1, 0)", "conduction_bottom_at": "Γ", "valence_spin_splitting_meV": 0, "valence_spin_splitting_coefficient_α_eV_Å": 0, "conduction_spin_splitting_meV": 0, "conduction_spin_splitting_coefficient_α_eV_Å": 0}, "structure": {"cell": {"a": 6.968, "b": 11.784, "c": 11.006, "beta": 107.97}, "sites": [["K", "4e", 0, 0.0596, 0.25], ["K", "8f", 0.1031, 0.1385, 0.5396], ["K", "8f", 0.1237, 0.4084, 0.099], ["Bi", "4e", 0, 0.6525, 0.25], ["O", "4e", 0, 0.8289, 0.25], ["O", "8f", 0.1615, 0.3502, 0.6157], ["O", "8f", 0.2252, 0.4418, 0.878]], "relaxed_in": "r²SCAN", "starting_structure": "a guess, made by putting other elements into another crystal's structure, and relaxing or resizing it with learned potentials"}, "ground_state": {"method": "r²SCAN", "program": "dft", "energy_above_hull_meV_per_atom": 0, "magnetic_order": "none"}, "notes_on_the_results": {"notes": ["Without the coupling, neither edge is a threefold level that lies clear of the other bands, so no split-off energy is given."]}, "run_times": {"this_property": ["r²SCAN+SOC single point with band energies (22 atoms, 24 k-points, with a search for the band edges over many further k-points): 32 s on 16 vCPUs (Intel Xeon)."]}}